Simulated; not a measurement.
{"formula": "CaMgIn4S8", "space_group": "R3m", "property": "effective masses", "method": {"name": "r²SCAN without spin–orbit coupling or phonons, as the bare bands' conductivity masses, averaged over each edge's carriers at 300 K", "program": "The DFT code and BoltzTraP2 26.3.1", "known_error": "In our tests against HSE06 with spin–orbit coupling, r²SCAN's mean masses were 8% off for the electrons of 12 semiconductors and 13% off for the holes of nine, which were mostly too light."}, "notes": ["A carrier's mass is the harmonic mean over directions.", "The distance to the next band is the least at one k-point, among the states within 0.1 eV of the edge."], "structure": {"cell": {"a": 7.781, "c": 18.93}, "sites": [["Ca", "3a", 0, 0, 0], ["Mg", "3a", 0, 0, 0.3747], ["In", "3a", 0, 0, 0.7592], ["In", "9b", 0.1617, 0.8383, 0.2141], ["S", "3a", 0, 0, 0.1391], ["S", "3a", 0, 0, 0.623], ["S", "9b", 0.1537, 0.8463, 0.4651], ["S", "9b", 0.1844, 0.8156, 0.9586]], "relaxed_in": "r²SCAN", "starting_structure": "a calculated one from the Alexandria database"}, "values": {"electron_mass_mₑ": 0.16, "electron_masses_by_direction_mₑ": {"in the ab plane": 0.16, "along c": 0.15}, "electron_density_of_states_mass_mₑ": 0.15, "effective_density_of_conduction_states_at_300_K_per_cm3": 1.5e+18, "conduction_bottom_at": "Γ", "distance_to_the_next_conduction_band_eV": 0.98, "hole_mass_mₑ": 2.0, "hole_masses_by_direction_mₑ": {"in the ab plane": 1.9, "along c": 2.1}, "hole_density_of_states_mass_mₑ": 1.8, "effective_density_of_valence_states_at_300_K_per_cm3": 6e+19, "valence_top_at": "Γ", "distance_to_the_next_valence_band_eV": 0.05}, "ground_state": {"method": "r²SCAN", "program": "dft", "energy_above_hull_meV_per_atom": 55, "magnetic_order": "none"}, "notes_on_the_results": {"notes": ["The remaining notes are on the crystal's structure and ground state.", "At its size, the gap in r²SCAN is typically 20 to 40% too narrow, by our tests, and can be under half the real one."]}, "run_times": {"this_property": ["r²SCAN single point with band energies, 2 runs (14 atoms, 3×3×3 k-mesh): 17 s (bands at 28 k-points) and 17 s (bands at 41 k-points) on 4 vCPUs (AMD EPYC).", "r²SCAN single point with band energies, 4 runs (14 atoms, 3×3×3 k-mesh): from 17 s (bands at 173 k-points) to 29 s (bands at 320 k-points) on 16 vCPUs (AMD EPYC), summing to 89 s.", "BoltzTraP2, band interpolation and Boltzmann transport (14 atoms, 9 bands, 376 irreducible k-points): 19 s on 4 vCPUs (AMD EPYC).", "Together these used 27 vCPU-minutes."]}}